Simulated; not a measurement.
{"formula": "BaAu3GaAl", "space_group": "Cmcm", "property": "optical response and colour of a metal", "method": {"name": "r²SCAN", "program": "dft", "known_error": "In our tests on 21 metals, its reflectance near 633 nm missed the measured one by 4 percentage points in the median, but by 19 to 28 in copper, TiN and AuAl₂, and in an earlier test by 38 in VN."}, "notes": ["The spectrum is that of independent particles, without local fields or spin–orbit coupling. The free electrons' damping isn't calculated, but taken as 0.1 eV. The transitions between bands are smeared by 0.1 eV, and their lifetimes, which would smooth peaks and dips, are left out.", "A reflectance is a flat surface's at normal incidence, and the colour is that of its mirror reflection in daylight. They and ε are means over polarisations. The film is free-standing and has that mean ε, and the sunlight is AM1.5G. The sphere is far smaller than the wavelength, and a value for a range is a mean over photon energy.", "r²SCAN puts the filled d bands of Au too high, so any transitions from them begin too low, in a true metal by some tenths of an eV.", "The lowest plasmon is taken as the first energy at which ε₁ rises through zero with an ε₂ under 2, or under 5 if that zero is sharp. The strongest peak of energy loss can lie far higher. Over 8 eV ε₁ often grazes zero, so the plasmon can be many eV wide, and another zero could have counted. Its energy hasn't been tested against measurement."], "structure": {"cell": {"a": 6.862, "b": 13.23, "c": 6.534}, "sites": [["Ba", "4c", 0, 0.2351, 0.25], ["Au", "4c", 0, 0.7145, 0.25], ["Au", "8e", 0.2195, 0, 0], ["Ga", "4c", 0, 0.9031, 0.25], ["Al", "4c", 0, 0.5276, 0.25]], "relaxed_in": "r²SCAN", "starting_structure": "a calculated one from the Alexandria database"}, "values": {"unscreened_plasma_energy_of_free_electrons_eV": 4.1, "least_unscreened_plasma_energy_over_polarisations_eV": 3.84, "polarisation_of_plasmon_and_onset": "along c", "lowest_plasmon_eV": 10.4, "interband_onset_eV": null, "reflectance_percent": {"450 nm": 56, "550 nm": 57, "633 nm": 59, "650 nm": 60}, "permittivity_at_633_nm": {"ε1": -6.7, "ε2": 16}, "interband_ε2": {"0.5 eV": 79, "0.75 eV": 39, "1 eV": 21, "1.25 eV": 17, "1.5 eV": 22, "2 eV": 16, "3 eV": 7.5, "5 eV": 4.6}, "plasmonic_quality_−ε1/ε2_at_633_nm": 0.42, "colour_CIELAB": {"L*": 80, "a*": 1, "b*": 1, "C*": 1}, "sunlight_absorbed_by_an_opaque_piece_percent": 37, "daylight_through_a_10_nm_film_percent": 30, "width_of_hyperbolic_range_eV": 0.0, "absorption_of_a_small_sphere_in_water_um2_per_um3": {"400 to 700 nm": 23, "700 to 1350 nm": 6.3}, "mean_interband_ε2_from_800_to_2500_nm": 30}, "ground_state": {"method": "r²SCAN", "program": "dft", "energy_above_hull_meV_per_atom": 112, "magnetic_order": "none"}, "notes_on_the_results": {"notes": ["The free electrons' plasma energy is 4.10 eV (3.8 along a, 4.1 along b and 4.4 along c). The plasmon is given for light polarised along c, where the crystal conducts best. That polarisation's ε₁ first rises through zero at 1.37 eV, but with an ε₂ of 22 that is too damped to count as a plasmon. The lowest zero that is sharp, or has little loss, is the plasmon at 10.40 eV.", "Up to 8 eV, the mean ε₂ of the transitions between bands has a local peak of 22 at 1.6 eV. For light polarised along c, the ε₂ of the transitions between bands is already over 1 at 0.3 eV, the lowest energy that is looked at, so no onset is given. A clear window, in which it stays under 1 just above the plasmon, is looked for only where the plasmon lies under 5 eV.", "At 633 nm, by axis, ε is −5.6 + 21i along a, −4.2 + 9.4i along b and −10 + 18i along c. Depending on the polarisation, it reflects 60% along a, 53% along b and 65% along c, a contrast of 12 points.", "Between 0.5 and 5 eV, a small sphere of it in water absorbs with its most prominent peak at 4.08 eV, where its cross-section for each volume is 84 μm² per μm³ and ε is −2.2 + 4.2i for the polarisation that absorbs most. The sphere's plasmon needs ε₁ near −3.5 and a small ε₂.", "From 1.22 eV to 1.59 eV, ε₁ is negative for one polarisation and positive for another. But to count as hyperbolic it has to be larger in size than ε₂ in both, and no such range is 0.05 eV wide. Within that stretch it comes nearest at 1.36 eV, where ε is 5.9 + 21i along a, −15 + 15i along b and −0.23 + 21i along c."]}, "run_times": {"this_property": ["r²SCAN single point with independent-particle optics (12 atoms, 200 k-points, 100-point k-mesh for the optics, 177 bands, k·p interpolation between the k-points): 3.5 min on 4 vCPUs (Intel Xeon)."]}}